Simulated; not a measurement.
{"formula": "C2H2N4O3", "space_group": "P2_1/c", "property": "spin–orbit splittings at the band edges", "method": {"name": "r²SCAN with spin–orbit coupling", "program": "dft", "known_error": "In our tests on 11 semiconductors with no atom heavier than tellurium, r²SCAN's split-off energies were typically 5% under the measured ones (in Carrier and Wei, arXiv:cond-mat/0403409), while its gaps are usually too narrow, and its spin splittings have had only one test against measurement (Sakano et al., arXiv:1205.3005)."}, "notes": ["The bands, and so the gap, were made self-consistent with spin–orbit coupling, with no atom moved.", "The crystal has an inversion, which with time reversal keeps every level twofold, so no band's spins are split.", "Coordinates of k are in the reciprocal axes of the conventional cell.", "The remaining notes are on the crystal's structure and ground state.", "In a crystal of molecules, the gap in r²SCAN+rVV10 was typically 35 to 45% narrower than by G₀W₀ in our tests."], "structure": {"cell": {"a": 9.302, "b": 5.327, "c": 8.937, "beta": 102.99}, "sites": [["C", "4e", 0.201, 0.2388, 0.2737], ["C", "4e", 0.2635, 0.5472, 0.1413], ["H", "4e", 0.0431, -0.0239, 0.6786], ["H", "4e", 0.4248, 0.0994, 0.3121], ["O", "4e", 0.134, 0.6256, 0.5195], ["O", "4e", 0.1359, 0.088, 0.3387], ["O", "4e", 0.362, 0.6738, 0.4995], ["N", "4e", 0.1492, 0.0481, 0.6926], ["N", "4e", 0.2527, 0.7347, 0.5465], ["N", "4e", 0.3464, 0.228, 0.2638], ["N", "4e", 0.3848, 0.0816, 0.6818]], "relaxed_in": "r²SCAN+rVV10", "starting_structure": "a measured one from the Crystallography Open Database"}, "values": {"r²SCAN_gap_without_the_coupling_eV": 2.3, "r²SCAN_gap_with_the_coupling_eV": 2.31, "valence_top_at": "near k = (0, 0.25, 0)", "conduction_bottom_at": "near k = (0, 0.42, 0)", "valence_spin_splitting_meV": 0, "valence_spin_splitting_coefficient_α_eV_Å": 0, "conduction_spin_splitting_meV": 0, "conduction_spin_splitting_coefficient_α_eV_Å": 0}, "ground_state": {"method": "r²SCAN+rVV10", "program": "dft", "energy_above_hull_meV_per_atom": 440, "magnetic_order": "none"}, "notes_on_the_results": {"notes": ["Without the coupling, neither edge is a threefold level that lies clear of the other bands, so no split-off energy is given."]}, "run_times": {"this_property": ["r²SCAN single point (44 atoms, 24 k-points): 27 s on 4 vCPUs (Intel Xeon).", "r²SCAN single point (44 atoms, 100 k-points): 8 s on 16 vCPUs (AMD EPYC).", "r²SCAN single point with band energies, 3 runs (44 atoms, 24 k-points): from 4 s (bands at 8 k-points) to 8 s (bands at 47 k-points) on 16 vCPUs (AMD EPYC), summing to 20 s.", "r²SCAN+SOC single point with band energies (44 atoms, 24 k-points, with a search for the band edges over many further k-points): 13 s on 16 vCPUs (AMD EPYC).", "Together these used 13 vCPU-minutes."]}}